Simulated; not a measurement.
{"formula": "CaIn2Sb2", "space_group": "R-3m", "property": "electron–phonon coupling and superconductivity", "method": {"name": "An attempt at harmonic phonons and their coupling to the electrons by linear response in PBEsol, with spin–orbit coupling, and then at the isotropic Eliashberg equations, with an assumed μ* of 0.13, the conventional value (arXiv:cond-mat/9604124), which we take at the phonons' root mean square energy", "program": "dft"}, "notes": ["The second relaxation and the linear response have no dispersion forces.", "The second relaxation has no spin–orbit coupling.", "It's in PBEsol since we don't run r²SCAN's linear response with spin–orbit coupling."], "caution": "Some of these results are doubtful; see the notes after them.", "values": {"electron_phonon_coupling_lambda": null, "superconducting_temperature_K": null}, "structure": {"cell": {"a": 4.471, "c": 27.507}, "sites": [["Ca", "3a", 0, 0, 0], ["In", "6c", 0, 0, 0.4495], ["Sb", "6c", 0, 0, 0.263]], "relaxed_in": "r²SCAN+rVV10", "starting_structure": "a calculated one from the Alexandria database"}, "ground_state": {"method": "r²SCAN+rVV10", "program": "dft", "energy_above_hull_meV_per_atom": 0, "magnetic_order": "none"}, "notes_on_the_results": {"notes": ["No value is given. It is a semimetal or a poor metal, with a plasma energy of 1.5 eV in PBEsol, whose few carriers depend too much on the functional and the mesh.", "The run's numbers follow all the same. They may be far off.", "The DFT code relaxed the crystal again in PBEsol, where its volume is 1.0% smaller. Linear response gave its harmonic phonons and their coupling to the electrons, with spin–orbit coupling, on a mesh that stands for a supercell 14 Å wide. The electrons' smearing of 0.4 eV, with which the phonons were calculated, can hide a weak charge-density wave. For the sums over the Fermi surface, the phonons and their coupling were interpolated onto a much denser mesh.", "Coupling: λ = 0.12, with 0.06 states per eV per atom at PBEsol's Fermi level. The phonons that couple have a logarithmic mean of 6.5 meV and a root mean square of 11.1 meV, so λ⟨ω²⟩ = 15 meV². That product goes inversely as the mass of the atoms that move, so it weighs light atoms most, and compares the strength of scattering only between crystals of like masses. The highest phonon is 23.4 meV.", "Phonons under 4.8 meV give half of λ. By wavevector, the 9% of the zone that couples most strongly gives half. The three lowest of the 15 branches give 62%. By the atoms that move, Ca gives 0.02, In gives 0.06 and Sb gives 0.05.", "Transition: the isotropic Eliashberg equations give none down to 0.1 K with an assumed repulsion of μ* = 0.13, or even 0.10.", "The coupling makes the electrons 1 + λ = 1.12 times as heavy, and with that their heat capacity over the temperature is γ = 0.85 mJ/(mol K²) per formula unit. The bands alone give a plasma energy of E = 1.5 eV and a Fermi speed of v = 0.63 × 10⁶ m/s, in the mean over directions. With no isotropic transition, no gap, penetration depth or coherence length is given.", "With an eighth of the points on the mesh for the Fermi surface, λ comes out 5% lower. That is usually mostly the coarser mesh's own error, and no error bar. The full mesh's density of states is within 3% of the converged one. The phonons' own mesh wasn't refined. At q = (0, 0, 1.5) and q = (0.5, 0, 0.5) in the reciprocal axes of the cell that is given, where a distortion would double the primitive cell, the phonons are merely interpolated, so an instability there could be missed. Correcting the interpolated phonons on a finer mesh of k-points moves λ by an estimated 21%, so it is rougher than usual."], "on_the_method": {"known_error": "In our tests on 11 heavy superconductors it gave 0.4 to 3.4 times the measured transition temperatures, and typically 0.8 times. Those runs had passed the checks that this one failed."}}, "run_times": {"this_property": ["PBEsol single point, 2 runs (5 atoms): 4 s (50 k-points) and 13 s (722 k-points) on 4 vCPUs (Intel Xeon).", "PBEsol relaxation, 2 runs (5 atoms): 13 s (196 k-points, 6 steps) and 16 s (338 k-points, 5 steps) on 4 vCPUs (Intel Xeon).", "PBEsol+SOC DFPT electron–phonon coupling with its ground state, Boltzmann resistivity and Eliashberg equations (5 atoms, 128 k-points, 16-point q-mesh, 3,456-point fine k- and q-mesh): 66 min on 60 vCPUs (Intel Xeon).", "Together these used 66 vCPU-hours."]}}